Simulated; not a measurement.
{"step": "Si–Si + HF → Si–F + H–Si", "site": "a vacancy of O", "place": "0.4 Å into the amorphous SiO₂ from interface 1, the Si face, (0001), of 4H-SiC under nitrided SiO₂", "stack": "nitrided SiO₂ on the polar faces of 4H-SiC", "series": ["the reactions of one O vacancy (at O268, a vacancy of O) in a stack of nitrided SiO₂ on the polar faces of 4H-SiC, by the reagent", "the step Si–Si + HF → Si–F + H–Si, at the O vacancy of amorphous SiO₂ in a stack of nitrided SiO₂ on the polar faces of 4H-SiC, by its depth at interface 1, the Si face, (0001), of 4H-SiC under nitrided SiO₂"], "model": "The clean cell has 283 atoms and is 11.1 × 11.1 Å in the plane. It repeats 15 Å of 4H-SiC and 12 Å of amorphous SiO₂, with no vacuum. In the plane the 4H-SiC has r²SCAN's lattice constant (a = 3.078 Å). The film is one small, fully bonded network of about 2.3 g/cm³, which stands in for the glass. It has five N atoms near interface 1, but its band edges and permittivity are taken as the pure oxide's. Interface 1 has six Si–O and five Si–N bonds to the film, with one C adatom on three Si. Interface 2 has three C–Si and three C–O bonds to the film, with eight threefold N atoms in place of C. The cell is one of 48 networks that were annealed by switching bonds under a model of springs, with three H atoms on chosen sorts of site. The learned potential PET-MAD relaxed the lowest, and r²SCAN chose among eight for a low energy, a clean gap, a small field in the channel and a usual density. The cell was aged until 47 anneals and pushes with PET-MAD proposed nothing that r²SCAN put 0.01 eV lower. r²SCAN then relaxed its atoms and its period. A real interface has many local structures, and this is only one.", "method": "Plane-wave PAW DFT in our DFT code, with waves that fade out about a cutoff of 510 eV and end at 561, the one k-point (¼, ¼, ¼) and 0.01 eV of Gaussian smearing. A model of springs sketched routes for this step, with its possible partners and the sides from which they meet. A learned potential followed those, and proposed 2 routes. The meta-GGA r²SCAN took a single point at each one's top, and relaxed the ends of each, with all atoms free in a fixed lattice. It ran a climbing-image nudged elastic band of five inner images on 1 of them. The screened hybrid HSE06 then relaxed that route's ends and band again. The values in the double range-separated hybrid HISS are single points on HSE06's structures. The values in r²SCAN+rVV10 and the GGA RPBE are single points on r²SCAN's structures. The periodic images of each stage's fitted dipole are removed by this study's own model of layered dielectrics. Every functional's start, top and end were solved with a search for lower electronic states. This is one step at one site of one model, and another mechanism can be lower. The energies have no vibrations, tunnelling or temperature.", "known_errors": "Against 10 measured activation energies of H₂'s reaction with dangling bonds and of the H's loss, with zero-point terms, HSE06 was 0.35 eV off on average (16% of their size). That missed our marks, but beat predicting no change between like cases. The others' mean misses were: HISS 0.36 eV (17%), r²SCAN 0.39 eV (18%). At the Si and Ge of a channel, its barriers counted from H₂ in the gas were on average 0.33 eV too low (21%), and its energies to free an H atom 0.48 eV too high (18%). Some of the measured barriers count from H₂ dissolved in the oxide, which could move that first error by 0.1 eV (6%) either way. Those are all in Si, SiGe, SiC or SiO₂, and no other material's, passivant's or step's energy was checked. In 162 cases drawn at random, a wider search from another seed found a top over 0.1 eV lower in r²SCAN for 11, by up to 1.05 eV (65% of its barrier). In 124 cases, VASP's r²SCAN barrier on the same structures differed by 0.01 eV on average (0.9%). A site alone was relaxed once from the clean stack's structure, with no search for lower forms. ", "notes": ["In HSE06 and r²SCAN an atom over 5 Å away moves by over 0.4 Å between the ends, so the energies may include a change in the stack itself."], "conventions": "The reaction energy is the end's less the start's. Each is this route's own local minimum, with the reactants or the products side by side, and their lowest form can lie well under it. Atoms keep their numbers in the clean stack, but for added ones and the site's own H, which follow those, and z runs across the layers. Each near atom is given in one periodic image, so a bond may cross the cell's edge. An IAO charge is an atom's charge in our DFT code's intrinsic atomic orbitals.", "bonds_in_HSE06": {"broken": ["Si175–Si199", "F284–H285"], "formed": ["Si175–H285", "Si199–F284"]}, "barrier_eV": {"HSE06": 1.12, "HISS": 1.18, "r²SCAN": 0.99, "r²SCAN+rVV10": 0.99, "RPBE": 1.13}, "reverse_barrier_eV": {"HSE06": 2.41, "HISS": 2.7, "r²SCAN": 2.45, "r²SCAN+rVV10": 2.44, "RPBE": 2.03}, "reaction_energy_eV": {"HSE06": -1.29, "HISS": -1.53, "r²SCAN": -1.46, "r²SCAN+rVV10": -1.45, "RPBE": -0.9}, "eV over the neutral site alone and HF in the gas": {"start": {"HSE06": -0.13, "HISS": -0.16, "r²SCAN": -0.27, "r²SCAN+rVV10": -0.42, "RPBE": 0.09}, "top": {"HSE06": 0.99, "HISS": 1.02, "r²SCAN": 0.72, "r²SCAN+rVV10": 0.56, "RPBE": 1.22}, "end": {"HSE06": -1.42, "HISS": -1.69, "r²SCAN": -1.73, "r²SCAN+rVV10": -1.87, "RPBE": -0.81}}, "agreement_of_the_functionals": {"spread_of_the_barrier": "0.19 eV, or 17% of HSE06's barrier", "all_give_the_reaction_energy_one_sign": true}, "paths": {"HSE06": {"distance_along_it_angstrom": [0.0, 0.29, 2.07, 3.28, 4.31, 4.83, 6.16], "uncorrected_energy_eV": [0.0, 0.0, 0.48, 1.12, -0.7, -0.95, -1.29], "lengths_angstrom": {"Si175–Si199": [2.46, 2.46, 2.54, 2.72, 3.06, 3.19, 3.4], "Si175–H285": [4.14, 4.0, 2.57, 1.88, 1.47, 1.45, 1.46], "Si199–F284": [3.38, 3.21, 2.85, 2.05, 1.63, 1.61, 1.6], "F284–H285": [0.94, 0.94, 0.93, 1.11, 1.89, 1.93, 1.97]}}, "r²SCAN": {"distance_along_it_angstrom": [0.0, 1.1, 2.21, 3.25, 4.26, 5.42, 6.43], "uncorrected_energy_eV": [0.0, 0.26, 0.49, 0.99, -0.77, -1.29, -1.46], "lengths_angstrom": {"Si175–Si199": [2.46, 2.48, 2.55, 2.71, 3.03, 3.31, 3.41], "Si175–H285": [4.12, 3.3, 2.47, 1.88, 1.48, 1.45, 1.46], "Si199–F284": [3.34, 3.03, 2.78, 2.1, 1.64, 1.6, 1.6], "F284–H285": [0.94, 0.93, 0.94, 1.13, 1.91, 1.97, 2.0]}}}, "hydrogen's_vibrations_in_r²SCAN": {"moving_atoms_with_all_others_held": ["H285"], "harmonic_modes_per_cm": {"start": [639, 740, 3495], "top": ["592i", 905, 1461], "end": [744, 856, 2375]}, "zero_point_energy_to_add_eV": {"barrier": {"H": -0.156, "D": -0.11}, "reverse_barrier": {"H": -0.1, "D": -0.071}, "reaction_energy": {"H": -0.056, "D": -0.039}}}, "rates": {"about": "Estimates as (kT/h) exp(−barrier/kT), with any zero-point term above, and with no entropy or tunnelling. They are for atoms that already lie as at that end, so the supply of a reactant isn't in them. A barrier under 0.15 eV has none, nor has a path with no top between its ends, or an end that is held or that lies over a dip. The isotope ratio is from the harmonic partition functions of the modes above. An error of 0.1 eV is a factor of 18 at 125 °C, and of 6 at 400 °C.", "forward at 125 °C": {"log10_per_second": {"HSE06": 0.7, "HISS": 0.0, "r²SCAN": 2.4, "r²SCAN+rVV10": 2.4, "RPBE": 0.6}, "spread_in_decades": 2.4, "rate_over_that_with_D_for_every_moving_H": 4.2}, "forward at 400 °C": {"log10_per_second": {"HSE06": 5.9, "HISS": 5.5, "r²SCAN": 6.9, "r²SCAN+rVV10": 6.9, "RPBE": 5.9}, "spread_in_decades": 1.4, "rate_over_that_with_D_for_every_moving_H": 2.5}, "reverse at 125 °C": {"log10_per_second": {"HSE06": -16.3, "HISS": -20.0, "r²SCAN": -16.8, "r²SCAN+rVV10": -16.7, "RPBE": -11.5}, "spread_in_decades": 8.5, "rate_over_that_with_D_for_every_moving_H": 2.5}, "reverse at 400 °C": {"log10_per_second": {"HSE06": -4.1, "HISS": -6.3, "r²SCAN": -4.4, "r²SCAN+rVV10": -4.4, "RPBE": -1.3}, "spread_in_decades": 5.0, "rate_over_that_with_D_for_every_moving_H": 1.9}}, "electrons_in_HSE06": {"gap of 4H-SiC, eV": 3.13, "start": {"iao_charges": {"F284": -0.53, "H285": 0.46, "Si199": 1.34, "Si175": 0.7}}, "top": {"iao_charges": {"F284": -0.5, "H285": 0.25, "Si199": 1.54, "Si175": 0.68}}, "end": {"iao_charges": {"F284": -0.54, "H285": -0.1, "Si199": 1.79, "Si175": 0.88}}}, "ends_in_HSE06": {"start": [{"atom": "F284", "bonds_angstrom": {"H285": 0.937}}, {"atom": "H285", "bonds_angstrom": {"F284": 0.937}}, {"atom": "Si199", "bonds_angstrom": {"O266": 1.604, "O251": 1.664, "N188": 1.753, "Si175": 2.457}, "bond_angles_degrees": [94.1, 98.3, 102.2, 109.7, 111.5, 138.9]}, {"atom": "Si175", "bonds_angstrom": {"C159": 1.892, "C157": 1.905, "C160": 1.908, "Si199": 2.457}, "bond_angles_degrees": [92.3, 95.3, 102.8, 108.3, 112.1, 144.5]}], "end": [{"atom": "F284", "bonds_angstrom": {"Si199": 1.596}}, {"atom": "H285", "bonds_angstrom": {"Si175": 1.458}}, {"atom": "Si199", "bonds_angstrom": {"O266": 1.591, "F284": 1.596, "O251": 1.628, "N188": 1.711}, "bond_angles_degrees": [99.4, 103.6, 107.1, 111.3, 117.6, 117.8]}, {"atom": "Si175", "bonds_angstrom": {"H285": 1.458, "C160": 1.855, "C159": 1.881, "C157": 1.887}, "bond_angles_degrees": [104.5, 107.9, 108.1, 110.1, 112.5, 113.5]}]}, "near_atoms_in_HSE06_angstrom": {"start": {"H285": [1.15, 1.57, 1.65], "F284": [0.85, 0.76, 2.02], "Si199": [-0.94, -1.52, 0.27], "Si175": [-0.51, -0.15, -1.73], "O251": [0.12, -2.72, -0.19], "O266": [-0.98, -1.35, 1.86], "C159": [0.85, -1.27, -2.42], "C160": [0.01, 1.58, -2.34], "H182": [2.97, 0.81, 0.51], "C181": [2.96, 0.86, -0.57], "O232": [-0.92, 3.03, -0.21], "N188": [-2.58, -1.99, -0.1], "Si166": [2.57, -0.6, -1.87], "Si178": [1.83, 1.94, -1.85], "C157": [-2.22, -0.55, -2.46], "Si180": [0.35, -2.97, -1.82], "O282": [1.48, 3.04, 0.97], "N187": [-3.47, 0.69, -0.01], "Si176": [-1.22, 2.89, -1.82], "Si169": [-2.65, -2.27, -1.83], "Si220": [-3.81, -0.95, 0.52], "Si170": [-3.46, 0.7, -1.77], "Si210": [0.1, 3.93, 0.67], "Si201": [-1.27, -1.92, 3.35], "O273": [1.32, -3.8, 2.05], "Si144": [0.82, -1.28, -4.31], "Si145": [-0.03, 1.61, -4.29], "O260": [-1.51, -0.63, 4.29], "Si142": [-2.19, -0.56, -4.32], "Si211": [2.84, 3.87, 1.43], "O234": [3.37, 3.27, 2.86]}, "top, those over 0.1 Å from the start": {"H285": [0.0, 0.0, 0.0], "F284": [0.56, -0.25, 0.93], "Si199": [-0.9, -1.59, 0.42], "Si175": [-0.51, -0.09, -1.81], "O266": [-1.17, -1.61, 1.98], "Si201": [-1.32, -2.04, 3.51]}, "end, those over 0.1 Å from the start": {"H285": [-0.53, 0.16, -0.45], "F284": [-0.4, -0.68, 1.33], "Si199": [-1.04, -2.02, 0.74], "Si175": [-0.49, 0.05, -1.9], "O266": [-1.45, -2.73, 2.1], "C160": [0.03, 1.73, -2.48], "H182": [2.92, 0.93, 0.49], "N188": [-2.53, -1.88, -0.11], "Si178": [1.83, 2.03, -1.9], "C157": [-2.21, -0.46, -2.49], "Si169": [-2.6, -2.17, -1.84], "Si201": [-1.39, -2.35, 3.66], "Si145": [-0.01, 1.72, -4.37], "O260": [-1.53, -0.81, 4.19]}}, "run_times": ["r²SCAN relaxation in our DFT code (283 atoms): 42 s on 16 vCPUs (AMD EPYC).", "r²SCAN single point with a search for lower states in our DFT code, 5 runs (282 to 284 atoms): 96 to 561 s each on 16 vCPUs (AMD EPYC, Intel Xeon).", "sketches of the reaction's routes from a model of springs: 6 s on 2 vCPUs (AMD EPYC).", "searches for saddles and their ends with a learned potential, and not DFT (284 atoms): 94 s on one shared H100.", "r²SCAN single point in our DFT code, 2 runs (284 atoms): 52 to 62 s each on 16 vCPUs (AMD EPYC, Intel Xeon).", "r²SCAN relaxation of a reaction's end in our DFT code, 5 runs (282 to 284 atoms): 71 to 227 s each on 16 vCPUs (AMD EPYC, AMD EPYC 9755, Intel Xeon).", "r²SCAN elastic band in our DFT code (284 atoms): 2,404 s on 16 vCPUs (Intel Xeon).", "HSE06 relaxation in our DFT code (283 atoms): 272 s on 16 vCPUs (AMD EPYC).", "HSE06 single point with a search for lower states in our DFT code, 2 runs (282 to 283 atoms): 31 to 34 s each on one H100.", "HSE06 relaxation of a reaction's end in our DFT code, 2 runs (284 atoms): 183 to 431 s each on 16 vCPUs (AMD EPYC, Intel Xeon).", "HSE06 elastic band in our DFT code (284 atoms): 3,272 s on 32 vCPUs (AMD EPYC 9755).", "HSE06 single point with a search for lower states in our DFT code, 3 runs (284 atoms): 493 to 906 s each on 32 vCPUs (AMD EPYC).", "HSE06 relaxation of a reaction's end in our DFT code (282 atoms): 14 s on one H100.", "HISS single point with a search for lower states in our DFT code, 3 runs (284 atoms): 558 to 1,407 s each on 32 vCPUs (AMD EPYC, Intel Xeon).", "HISS single point with a search for lower states in our DFT code (283 atoms): 56 s on one H200.", "HISS single point with a search for lower states in our DFT code (282 atoms): 46 s on one H100.", "RPBE single point with a search for lower states in our DFT code, 5 runs (282 to 284 atoms): 116 to 510 s each on 16 vCPUs (AMD EPYC, AMD EPYC 9755, Intel Xeon).", "r²SCAN+rVV10 single point with a search for lower states in our DFT code, 5 runs (282 to 284 atoms): 101 to 191 s each on 16 vCPUs (AMD EPYC, AMD EPYC 9755).", "r²SCAN displacements of hydrogen in our DFT code, 3 runs (284 atoms): 276 to 361 s each on 16 vCPUs (AMD EPYC 9755, Intel Xeon)."]}